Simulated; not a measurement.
{"formula": "Hf3TaFe4", "space_group": "P4/mmm", "property": "magnetic ground state among collinear orders", "method": {"name": "r²SCAN", "program": "dft", "known_error": "On metals of V to Ni other than oxides and halides in our tests, it told rightly whether a magnet has a net moment or is an antiferromagnet in 82 of 96, made strong magnets' net moments 14% too large on average, and gave moments to 13 of 22 that have no magnetic order. Its competing phases and elements may have used any of our builds. Put on one zero, their energies agreed within 0.13 meV per atom in nine of ten, but about one magnetic run in fifty ended in another state."}, "notes": ["The moments are spins alone, and a site's is that within a sphere whose radius is about 0.4 of its atom's shortest bond.", "A label such as Fe1 counts that element's sites, in the structure's order.", "The values with spin–orbit coupling rest on a further run, with no atom moved and the spins started along c. All the others leave it out.", "r²SCAN puts the magnetic metals Cr, Fe and Co too low in energy beside many of their compounds, so one that has been made can seem unstable, most of all where that element is among its competing phases.", "Plain r²SCAN's moments in the antiferromagnetic metals that we tested were about right where the measured ones are large, but 1 to 2 μB too high where those are about 2 μB or less. Plain r²SCAN also gives moments, small or large, to many metals that have no magnetic order."], "caution": "Some of these results are doubtful; see the notes after them.", "values": {"magnetic_order": "antiferromagnetic", "kind_of_order_is_decided_in_this_method": true, "net_moment_μB_per_formula_unit": 0.0, "site_moments_μB": {"Fe1": [1.12, -1.12], "Fe2": [1.34, -1.34]}, "with_spin_orbit": {"sizes_of_spin_moments_μB": {"Fe": {"from": 1.1, "to": 1.36}}}, "without_it_on_the_same_k_points": {"sizes_of_spin_moments_μB": {"Fe": {"from": 1.11, "to": 1.36}}}, "list_of_orders": [{"order": "the ground state's order (spins opposed in none of the Fe2–Fe2 pairs at 2.94 Å, half of the Fe1–Fe1 pairs at 3.10 Å, none at 3.15 Å and none of the Fe1–Fe2 pairs at 3.21 Å)", "energy_meV_per_magnetic_atom": -19.8}, {"order": "spins opposed in all of the Fe2–Fe2 pairs at 2.94 Å, none of the Fe1–Fe1 pairs at 3.10 Å, all at 3.15 Å and all of the Fe1–Fe2 pairs at 3.21 Å", "energy_meV_per_magnetic_atom": -10.3}, {"order": "spins opposed in all of the Fe2–Fe2 pairs at 2.94 Å, none of the Fe1–Fe1 pairs at 3.10 Å, none at 3.15 Å and all of the Fe1–Fe2 pairs at 3.21 Å", "energy_meV_per_magnetic_atom": -2.1}, {"order": "parallel spins (0.3 to 1.3 μB on Fe)", "energy_meV_per_magnetic_atom": 0}]}, "structure": {"cell": {"a": 3.104, "c": 12.589}, "sites": [["Hf", "1a", 0, 0, 0], ["Hf", "2g", 0, 0, 0.2508], ["Ta", "1b", 0, 0, 0.5], ["Fe", "2h", 0.5, 0.5, 0.127], ["Fe", "2h", 0.5, 0.5, 0.3834]], "relaxed_in": "r²SCAN", "starting_structure": "a calculated one from the Alexandria database"}, "ground_state": {"method": "r²SCAN", "program": "dft", "energy_above_hull_meV_per_atom": 81}, "notes_on_the_results": {"notes": ["By their coarse meshes of k-points, the list's energies can be several meV off.", "Spins are parallel out to 2.94 Å, and opposed in half of the Fe1–Fe1 pairs at 3.10 Å and in half of the Fe2–Fe2 pairs at 3.10 Å. The spins form alternating (100) layers, 3.1 Å apart.", "This is the lowest state found from 34 collinear starts. The list's distances and energies, per Fe, are from rougher runs with fewer k-points, on the structure relaxed from parallel spins. With the two compared states relaxed and with the full k-points, this state lies 25 meV per Fe below parallel spins. The list leaves out further states, from +0.5 up.", "In its magnetic order, a distortion strains the crystal by up to 0.9%, which is averaged out in the structure that is given."]}}